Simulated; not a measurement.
{"formula": "Tl4O3", "space_group": "P2_1/m", "property": "infrared spectrum", "method": {"name": "r²SCAN+rVV10, from the harmonic vibrations at Γ and the Born charges, with the response to a field in r²SCAN", "program": "dft", "known_error": "In our tests of r²SCAN on 200 measured infrared and Raman lines of 41 crystals, half of the frequencies were within 1.6% and nine in ten within 7%, soft ones worst, but no intensity was compared with a measurement."}, "notes": ["By symmetry, the optical modes are 14Ag + 7Bg, seen in Raman spectra alone; and 6Au + 12Bu, seen in infrared spectra alone.", "Only a few kinds of bond are examined in naming a mode's motion, so it may also stretch others.", "The lines are at their harmonic, transverse frequencies. Stability away from Γ wasn't calculated. Intensities are areas, averaged over directions and for a mole of the formula as it's written. A relative one has the largest as 100, and is null where symmetry forbids the line. Brackets give the direction of the field that is absorbed. Only the main shares of the kinetic energy are given.", "The values leave out spin–orbit coupling."], "caution": "Some of these results are doubtful; see the notes after them.", "values": {"infrared_active_lines": 18, "strongest_line_cm-1": 188, "its_intensity_km_per_mol": 1342, "total_intensity_km_per_mol": 6015, "highest_polar_longitudinal_frequency_cm-1": 429, "lines": [{"frequency_cm-1": 29, "symmetry": "Bu (⊥ b)", "relative_intensity": 5, "raman_active": false, "kinetic_energy": "Tl 95%"}, {"frequency_cm-1": 29, "symmetry": "Ag", "relative_intensity": null, "raman_active": true, "kinetic_energy": "Tl 99%"}, {"frequency_cm-1": 34, "symmetry": "Bg", "relative_intensity": null, "raman_active": true, "kinetic_energy": "Tl 98%"}, {"frequency_cm-1": 38, "symmetry": "Ag", "relative_intensity": null, "raman_active": true, "kinetic_energy": "Tl 94%"}, {"frequency_cm-1": 38, "symmetry": "Bg", "relative_intensity": null, "raman_active": true, "kinetic_energy": "Tl 98%"}, {"frequency_cm-1": 39, "symmetry": "Au (∥ b)", "relative_intensity": 0, "raman_active": false, "kinetic_energy": "Tl 99%"}, {"frequency_cm-1": 43, "symmetry": "Bg", "relative_intensity": null, "raman_active": true, "kinetic_energy": "Tl 100%"}, {"frequency_cm-1": 44, "symmetry": "Bu (⊥ b)", "relative_intensity": 0, "raman_active": false, "kinetic_energy": "Tl 98%"}, {"frequency_cm-1": 44, "symmetry": "Au (∥ b)", "relative_intensity": 0, "raman_active": false, "kinetic_energy": "Tl 100%"}, {"frequency_cm-1": 53, "symmetry": "Au (∥ b)", "relative_intensity": 2, "raman_active": false, "kinetic_energy": "Tl 93%"}, {"frequency_cm-1": 58, "symmetry": "Ag", "relative_intensity": null, "raman_active": true, "kinetic_energy": "Tl 98%"}, {"frequency_cm-1": 60, "symmetry": "Ag", "relative_intensity": null, "raman_active": true, "kinetic_energy": "Tl 99%"}, {"frequency_cm-1": 63, "symmetry": "Ag", "relative_intensity": null, "raman_active": true, "kinetic_energy": "Tl 99%"}, {"frequency_cm-1": 64, "symmetry": "Bu (⊥ b)", "relative_intensity": 0, "raman_active": false, "kinetic_energy": "Tl 97%"}, {"frequency_cm-1": 66, "symmetry": "Bu (⊥ b)", "relative_intensity": 5, "raman_active": false, "kinetic_energy": "Tl 95%"}, {"frequency_cm-1": 73, "symmetry": "Bg", "relative_intensity": null, "raman_active": true, "kinetic_energy": "Tl 94%"}, {"frequency_cm-1": 92, "symmetry": "Ag", "relative_intensity": null, "raman_active": true, "kinetic_energy": "Tl 97%"}, {"frequency_cm-1": 98, "symmetry": "Bu (⊥ b)", "relative_intensity": 8, "raman_active": false, "kinetic_energy": "Tl 89%"}, {"frequency_cm-1": 105, "symmetry": "Ag", "relative_intensity": null, "raman_active": true, "kinetic_energy": "Tl 94%"}, {"frequency_cm-1": 116, "symmetry": "Bu (⊥ b)", "relative_intensity": 5, "raman_active": false, "kinetic_energy": "Tl 92%"}, {"frequency_cm-1": 136, "symmetry": "Ag", "relative_intensity": null, "raman_active": true, "kinetic_energy": "Tl 91%"}, {"frequency_cm-1": 188, "symmetry": "Au (∥ b)", "relative_intensity": 100, "raman_active": false, "kinetic_energy": "O 95%", "motion": "stretches Tl–O"}, {"frequency_cm-1": 198, "symmetry": "Bg", "relative_intensity": null, "raman_active": true, "kinetic_energy": "O 97%", "motion": "stretches Tl–O"}, {"frequency_cm-1": 204, "symmetry": "Au (∥ b)", "relative_intensity": 14, "raman_active": false, "kinetic_energy": "O 99%", "motion": "stretches Tl–O"}, {"frequency_cm-1": 212, "symmetry": "Bg", "relative_intensity": null, "raman_active": true, "kinetic_energy": "O 99%", "motion": "stretches Tl–O"}, {"frequency_cm-1": 218, "symmetry": "Bu (⊥ b)", "relative_intensity": 48, "raman_active": false, "kinetic_energy": "O 78%, Tl 22%", "motion": "stretches Tl–O"}, {"frequency_cm-1": 227, "symmetry": "Ag", "relative_intensity": null, "raman_active": true, "kinetic_energy": "O 95%", "motion": "stretches Tl–O"}, {"frequency_cm-1": 245, "symmetry": "Bu (⊥ b)", "relative_intensity": 80, "raman_active": false, "kinetic_energy": "O 94%", "motion": "stretches Tl–O"}, {"frequency_cm-1": 248, "symmetry": "Ag", "relative_intensity": null, "raman_active": true, "kinetic_energy": "O 88%", "motion": "stretches Tl–O"}, {"frequency_cm-1": 262, "symmetry": "Au (∥ b)", "relative_intensity": 28, "raman_active": false, "kinetic_energy": "O 92%", "motion": "stretches Tl–O"}, {"frequency_cm-1": 285, "symmetry": "Ag", "relative_intensity": null, "raman_active": true, "kinetic_energy": "O 94%", "motion": "stretches Tl–O"}, {"frequency_cm-1": 288, "symmetry": "Bg", "relative_intensity": null, "raman_active": true, "kinetic_energy": "O 94%", "motion": "stretches Tl–O"}, {"frequency_cm-1": 296, "symmetry": "Ag", "relative_intensity": null, "raman_active": true, "kinetic_energy": "O 98%", "motion": "stretches Tl–O"}, {"frequency_cm-1": 296, "symmetry": "Bu (⊥ b)", "relative_intensity": 47, "raman_active": false, "kinetic_energy": "O 95%", "motion": "stretches Tl–O"}, {"frequency_cm-1": 311, "symmetry": "Bu (⊥ b)", "relative_intensity": 94, "raman_active": false, "kinetic_energy": "O 92%", "motion": "stretches Tl–O"}, {"frequency_cm-1": 354, "symmetry": "Bu (⊥ b)", "relative_intensity": 12, "raman_active": false, "kinetic_energy": "O 95%", "motion": "stretches Tl–O"}, {"frequency_cm-1": 383, "symmetry": "Ag", "relative_intensity": null, "raman_active": true, "kinetic_energy": "O 97%", "motion": "stretches Tl–O"}, {"frequency_cm-1": 418, "symmetry": "Bu (⊥ b)", "relative_intensity": 1, "raman_active": false, "kinetic_energy": "O 100%", "motion": "stretches Tl–O"}, {"frequency_cm-1": 423, "symmetry": "Ag", "relative_intensity": null, "raman_active": true, "kinetic_energy": "O 98%", "motion": "stretches Tl–O"}]}, "structure": {"cell": {"a": 7.572, "b": 3.473, "c": 10.874, "beta": 109.25}, "sites": [["Tl", "2e", 0.075, 0.25, 0.3912], ["Tl", "2e", 0.2763, 0.25, 0.8671], ["Tl", "2e", 0.5663, 0.25, 0.3668], ["Tl", "2e", 0.8044, 0.25, 0.8552], ["O", "2e", 0.1354, 0.25, 0.6111], ["O", "2e", 0.7213, 0.25, 0.5984], ["O", "2e", 0.9767, 0.25, 0.174]], "relaxed_in": "r²SCAN+rVV10", "starting_structure": "a calculated one from the Materials Project"}, "ground_state": {"method": "r²SCAN+rVV10", "program": "dft", "energy_above_hull_meV_per_atom": 0, "magnetic_order": "none"}, "notes_on_the_results": {"notes": ["The second strongest line, at 311 cm⁻¹, is 94% as strong as the strongest, so a small error could make them change places.", "The Born charges, as means over directions and each element's atoms, are 2.37 for Tl and −3.16 for O. A line's dipole needn't follow from the mean Born charges, since their principal values run from 1.49 to 4.09 for Tl and from −3.97 to −2.16 for O.", "The remaining notes are on the crystal's structure and ground state.", "At its size, the gap in r²SCAN+rVV10 is typically 20 to 40% too narrow, by our tests, and can be under half the real one."]}, "run_times": {"this_property": ["r²SCAN+rVV10 finite-difference Γ-point phonons with their ground state, 2 runs (14 atoms): 3.9 min (336 k-points) and 4.2 min (96 k-points) on 16 vCPUs.", "r²SCAN DFPT permittivity and Born charges with their ground state (14 atoms, 96 k-points, further k-points of its own for the field's response): 2.0 min on 16 vCPUs (AMD EPYC).", "Together these used 2.7 vCPU-hours."]}}